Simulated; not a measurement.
{"formula": "Gd3YO6", "space_group": "R-3", "property": "surface energy and band edges", "of": {"face": "(1 0 -1 1)", "terminations": ["O, with Gd at 0.30 Å beneath it as cut", "O, with Gd at 0.42 Å, O at 0.87 Å, O at 1.49 Å and GdO at 1.67 Å beneath it as cut"]}, "method": {"name": "r²SCAN on a slab", "program": "dft"}, "notes": ["The cut breaks 13.1 Gd–O (2.25 to 2.40 Å) and 2.2 Y–O (2.24 Å) bonds per nm², for the two new faces together.", "The slab's two sides differ, so its energy and stress are their means, and any pair of numbers is in the order of the terminations.", "The slab is bare and stoichiometric. A learned potential (PET-OMat, with Tb for Gd) chose its cut.", "The remaining notes are on the crystal's structure and ground state.", "The gap in r²SCAN is typically 20 to 30% too narrow, by our tests.", "r²SCAN can choose the wrong magnetic order, or give one to a crystal that really has none."], "caution": "Some of these results are doubtful; see the notes after them.", "structure": {"cell": {"a": 9.727, "c": 11.405}, "sites": [["Gd", "18f", 0.0386, 0.2658, 0.2096], ["Y", "3a", 0, 0, 0], ["Y", "3b", 0, 0, 0.5], ["O", "18f", 0.0279, 0.1868, 0.8719], ["O", "18f", 0.0269, 0.2168, 0.4036]], "relaxed_in": "r²SCAN", "starting_structure": "a calculated one from the Materials Project", "slab": {"atoms": 60, "thickness_A": 20.3, "surface_cell": {"a": 6.78, "b": 6.78, "gamma": 91.6}}}, "values": {"mean_surface_energy_J_per_m2": null, "ionisation_energy_eV": null, "electron_affinity_eV": null}, "ground_state": {"method": "r²SCAN", "program": "dft", "energy_above_hull_meV_per_atom": 15, "magnetic_order": "antiferromagnetic"}, "notes_on_the_results": {"notes": ["As cut, the slab has an electric field inside, from a polar cut or from charge that passes between its sides, and it wasn't relaxed. Another termination of this face needn't have one. Such a field tilts a slab's levels, and makes its energy depend on its thickness. So its figures are unreliable, and none is given as a value."], "on_the_method": {"known_error": "None applies, since it gives no value."}}, "run_times": {"this_property": ["The learned potential PET-OMat, first guess at the structure, which DFT may not use (20 atoms): 9 s on 4 vCPUs (AMD EPYC).", "The learned potential PET-OMat, screening and relaxations of candidate slabs, 7 runs: from 12 s (at most 96 atoms) to 3.2 min (at most 96 atoms, 12 faces) on 16 vCPUs, summing to 13 min.", "r²SCAN relaxation in a fixed cell, 2 runs (spin-polarised, cell with vacuum, 7 steps): 4.1 min (100 atoms, 3 k-points) and 8.5 min (120 atoms, 4 k-points) on 16 vCPUs (AMD EPYC).", "r²SCAN single point, 2 runs (spin-polarised, cell with vacuum): 83 s (100 atoms, 3 k-points) and 3.5 min (120 atoms, 4 k-points) on 16 vCPUs (AMD EPYC).", "r²SCAN single point, 2 runs (20 atoms, spin-polarised): 37 s (36 k-points) and 73 s (56 k-points) on 4 vCPUs.", "r²SCAN relaxation in a fixed cell, 3 runs (spin-polarised, cell with vacuum): from 2.3 min (80 atoms, 4 k-points, 5 steps) to 8.8 min (160 atoms, 3 k-points, 7 steps) on 16 vCPUs (AMD EPYC), summing to 15 min.", "r²SCAN relaxation in a fixed cell (180 atoms, 4 k-points, spin-polarised, cell with vacuum, 5 steps): 5.7 min on 32 vCPUs (AMD EPYC).", "r²SCAN single point, 12 runs (spin-polarised): from 50 s (40 atoms, 36 k-points) to 11 min (120 atoms, 9 k-points, cell with vacuum) on 16 vCPUs (AMD EPYC), summing to 53 min.", "r²SCAN single point (20 atoms, 36 k-points, spin-polarised): 46 s on 4 vCPUs (AMD EPYC).", "r²SCAN single point with band energies, 3 runs (spin-polarised, cell with vacuum): from 10 min (120 atoms, 9 k-points, bands at 14 k-points) to 21 min (180 atoms, 4 k-points, bands at 14 k-points) on 16 vCPUs (AMD EPYC), summing to 44 min.", "r²SCAN single point with band energies (20 atoms, 3×3×3 k-mesh, bands at 1 k-point, spin-polarised): 23 s on 4 vCPUs (AMD EPYC).", "HSE06 single point with band energies (20 atoms, 3×3×3 k-mesh, bands at 1 k-point, spin-polarised): 65 s on 16 vCPUs (AMD EPYC).", "HSE06 single point, 3 runs (spin-polarised, cell with vacuum): from 7.0 min (100 atoms, 2 k-points) to 13 min (120 atoms, 2 k-points) on 16 vCPUs (AMD EPYC), summing to 29 min.", "Together these used 49 vCPU-hours.", "These runs were for 4 cuts of its faces together."]}}